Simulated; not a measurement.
{"molecule": "CoCp(CO)", "what": "How carbonyl(cyclopentadienyl)cobalt ionises, takes up an electron and breaks into ions, in the gas", "formula": "C6H5CoO", "ligands": {"Cp": "cyclopentadienyl", "CO": "carbonyl"}, "about": "Each species is calculated as one molecule in vacuum, in its lowest form found. Molecules are chosen to fill series, and some have never been made.", "series": ["The ions of MCp(CO), in the gas", "The ions of Co(CO)X, in the gas", "The ions of CoCpL (L neutral), in the gas", "The ions of CoCp(CO)ₙ, in the gas", "Ions by the loss of Cp from MCp(CO), in the gas", "Ions by the loss of X from Co(CO)X, in the gas", "Ions by the loss of Cp from CoCpL (L neutral), in the gas", "Ions by the loss of Cp from CoCp(CO)ₙ, in the gas", "Ions by the loss of CO from MCp(CO), in the gas", "Ions by the loss of CO from Co(CO)X, in the gas", "Ions by the loss of L from CoCpL (L neutral), in the gas"], "method": {"program": "PySCF 2.15.1, with density fitting. Our own code converges most of its orbitals, by direct minimisation, moves the atoms, and does some of its sums in a faster order.", "structures": "Relaxed in ωB97X-D3(BJ) and def2-TZVP (def2-SVP on C and H past 12 atoms), with core potentials beyond Kr, and with diffuse s and p functions for an anion. Differences of its forces gave the harmonic vibrations. Hirshfeld's charges and spins rest on spherical, spin-restricted Hartree–Fock atoms in their ground configurations, with fractional fillings.", "search": "A neutral's shapes, conformers and spins were searched with the learned potential OrbMol-v2, and then with DFT. Each ion was relaxed in its likely spins, first in def2-SVP, from the neutral's structure, from forms that the potential proposed and, with up to 8 atoms, from stretched and bent ones. It's the lowest form that any start reached, even if its bonds changed. Other isomers weren't searched for, and may lie lower.", "energies": "Differences of single points on those structures, with all electrons and scalar relativity (X2C), in x2c-TZVPPall with diffuse s, p and d functions (on H, x2c-TZVPall with a diffuse s). Each electronic state is the lowest found in ωB97X-D3(BJ), and the other methods start from it. Open shells are unrestricted, and so is a singlet where that was found to lower it. The main method is ωB97M-V, whose VV10 term is added after convergence, and B2GP-PLYP is a double hybrid. Each species has the spin that is lowest in ωB97M-V, unless all three other functionals put another lower. PBE0, and r²SCAN more so, tend to spread a hole or an extra electron too widely, which makes such ions too stable. An anion counts only if it holds its electron, in ωB97M-V and at its own structure, since the energy of one that doesn't depends on the basis.", "CCSD(T)": "On BHandHLYP's determinant of the same state, in x2c-QZVPPall with diffuse s to f functions (on H, x2c-TZVPPall with diffuse s and p). The empty orbitals are cut to the natural ones with fillings over about 10⁻⁴, and MP2 adds the rest. The valence is correlated, with the outer core of groups 1 to 12 and the filled d shell of groups 13 and 14. It isn't extrapolated to a complete basis.", "shared_terms": "Every method's value includes the same spin–orbit shift, from two-component X2C with Boettger's screening, in a split-valence basis, with 30% exact and 70% non-collinear Slater exchange, whose spin part is scaled where a transition metal's spin would otherwise change. In tests that scaling itself lowered a state by up to 0.14 eV (2% of an ionisation energy), and which states had it isn't recorded. The shift can also miss much of a degenerate level's lowering, which matters most in small radicals of heavy metals. Adiabatic values and thresholds are for 0 K, with the same unscaled zero-point energies. Vertical ones have none. An affinity is positive where the anion lies below the neutral.", "neutrals_whose_search_was_refined_in_PBE0-D3(BJ)_in_dft": ["CoCp(CO)", "Cp", "CoCp", "CO"]}, "checks_against_measurements": ["On 24 measured vertical ionisation energies of transition metals' compounds (d⁰ and d¹⁰ halides and oxides, metallocenes and two carbonyls), ωB97M-V is off by a mean of 0.22 eV (2.3%), which passes the limit of 5% that was set beforehand, as do its trends. Its mean signed error is -0.7%, and its largest is 0.64 eV. Its differences between related molecules are 32% off, and 27 of the 30 that are clearly not zero have the right sign. The other methods' mean errors are PBE0-D3(BJ) 3.5% on 24, r²SCAN-D4 4.2% on 24, B2GP-PLYP-D3(BJ) 4.2% on 24, CCSD(T) 1.6% on 16.", "On 23 measured adiabatic ionisation energies of transition metals' compounds (small oxides, carbonyls, Cp compounds and three monofluorides), ωB97M-V is off by a mean of 0.22 eV (2.9%), which passes the limit of 5% that was set beforehand, as do its trends. Its mean signed error is -1.8%, and its largest is 0.68 eV. Its differences between related molecules are 16% off, and 37 of the 38 that are clearly not zero have the right sign. The other methods' mean errors are PBE0-D3(BJ) 2.4% on 23, r²SCAN-D4 2.7% on 23, B2GP-PLYP-D3(BJ) 7.1% on 23, CCSD(T) 1.7% on 14.", "On 36 measured adiabatic electron affinities of transition metals' compounds (mostly oxides and carbonyls, with only two halides), ωB97M-V is off by a mean of 0.20 eV (9.8%), which passes the limit of 12% that was set beforehand, as do its trends. It had no case like this one, so this counts as unchecked.", "On 14 measured vertical detachment energies (two thirds of them of metal halides' closed-shell anions), ωB97M-V is off by a mean of 0.13 eV (2.7%), but that is too few to judge. It gave no value for 1 more. Its mean signed error is -2.0%, and its largest is 0.22 eV. Its differences between related molecules are 17% off, and 5 of the 5 that are clearly not zero have the right sign. The other methods' mean errors are PBE0-D3(BJ) 11.1% on 14, r²SCAN-D4 15.0% on 14, B2GP-PLYP-D3(BJ) 5.4% on 14, CCSD(T) 1.2% on 14.", "On 16 measured thresholds of dissociative ionisation (of halomethanes, three hydrides and three carbonyls), ωB97M-V is off by a mean of 0.25 eV (2.1%), which passes the limit of 3% that was set beforehand, as do its trends. It had no case like this one, so this counts as unchecked.", "Vertical affinities and the other thresholds have no check of their own."], "check_of_the_search": "120 of these molecules, of up to 25 atoms, were drawn at random and calculated again from other starts, with twice the search. Of 63 main-group ones, 59 kept their ionisation energies and adiabatic affinity within 0.05 eV (about 0.5% of an ionisation energy), and in 1 a value changed by over 0.2 eV or only one search found the ion. Of 57 with a transition metal, 54 kept their ionisation energies and adiabatic affinity within 0.05 eV (about 0.5% of an ionisation energy), and in none a value changed by over 0.2 eV or only one search found the ion.", "check_in_a_second_code": "Psi4 1.11 repeated ωB97M-V's single points for 56 small molecules drawn at random, from its own first guess and with no search for the electronic state. Of 99 adiabatic ionisation energies and affinities, 88 agree within 0.02 eV (about 0.2% of an ionisation energy, or 1% of an affinity), and 9 differ by over 0.1 eV. In 8 of those Psi4's total energies are the higher, as they would be if it stopped in a higher state. The median difference is 0.3 meV. ", "doubts": ["Some of these results are doubtful; see the notes after them."], "ionisation": {"vertical_ionisation_energy": {"eV": {"ωB97M-V": 7.47, "PBE0-D3(BJ)": 7.44, "r²SCAN-D4": 7.57, "B2GP-PLYP-D3(BJ)": 7.96, "CCSD(T)": 7.59}, "agreement": "They agree on its sign, and span 0.52 eV (7% of ωB97M-V's).", "of_which_eV": {"spin–orbit": 0.0}}, "adiabatic_ionisation_energy": {"eV": {"ωB97M-V": 7.19, "PBE0-D3(BJ)": 7.27, "r²SCAN-D4": 7.57, "B2GP-PLYP-D3(BJ)": 7.75, "CCSD(T)": 7.42}, "agreement": "They agree on its sign, and span 0.56 eV (8% of ωB97M-V's).", "of_which_eV": {"zero-point": 0.0, "spin–orbit": 0.0}}, "the_ion's_relaxation_from_the_neutral's_structure_in_ωB97M-V_eV": -0.28, "the_orbital_that_is_emptied_in_ωB97M-V": {"percent_on": {"Co 3d": 94, "C 2p": 5}, "rms_radius_Å": 0.9, "without_that_electron_it_is_a": "quartet"}}, "attachment": {"vertical_electron_affinity": {"eV": {"ωB97M-V": 0.36, "PBE0-D3(BJ)": 0.36, "r²SCAN-D4": 0.64, "B2GP-PLYP-D3(BJ)": -0.46, "CCSD(T)": 0.51}, "agreement": "They disagree on its sign, and span 1.10 eV (306% of ωB97M-V's).", "of_which_eV": {"spin–orbit": 0.0}}, "adiabatic_electron_affinity": {"eV": {"ωB97M-V": 0.83, "PBE0-D3(BJ)": 0.81, "r²SCAN-D4": 1.07, "B2GP-PLYP-D3(BJ)": 0.35, "CCSD(T)": 1.08}, "agreement": "They agree on its sign, and span 0.73 eV (88% of ωB97M-V's).", "of_which_eV": {"zero-point": 0.06, "spin–orbit": 0.0}}, "anion's_vertical_detachment_energy": {"eV": {"ωB97M-V": 1.35, "PBE0-D3(BJ)": 1.29, "r²SCAN-D4": 1.54, "B2GP-PLYP-D3(BJ)": 0.88, "CCSD(T)": 1.58}, "agreement": "They agree on its sign, and span 0.70 eV (52% of ωB97M-V's).", "of_which_eV": {"spin–orbit": 0.0}}, "the_ion's_relaxation_from_the_neutral's_structure_in_ωB97M-V_eV": -0.4, "the_extra_electron's_orbital_in_the_relaxed_anion_in_ωB97M-V": {"percent_on": {"Co 3d": 68, "Co 4s": 22, "C 2p": 4}, "rms_radius_Å": 1.3, "without_that_electron_it_is_a": "triplet"}}, "breaking": {"a_threshold_is": "The least energy that an electron has to bring, for two parts at rest in their lowest forms. An ion can appear later than that, since no barrier or rate of breaking is calculated, and attachment happens only at the molecule's resonances, which aren't calculated either. A negative threshold means that the step gives out energy. To break a bond into neutrals or an ion pair, an electron usually has to excite the molecule first, which can take several eV more than the energy given. Only the breaks that are listed were calculated, and another, such as one within a ligand or the loss of H2 or HX, may need less.", "breaks": [{"parts": [{"species": "Co(CO)", "name": "carbonylcobalt", "spins": {"Co(CO)": "doublet", "Co(CO)⁺": "triplet", "Co(CO)⁻": "triplet"}, "in_ωB97M-V_eV": {"adiabatic ionisation energy": 6.61, "adiabatic electron affinity": 0.61}}, {"species": "Cp", "name": "cyclopentadienyl radical", "spins": {"Cp": "doublet", "Cp⁺": "triplet", "Cp⁻": "singlet"}, "in_ωB97M-V_eV": {"adiabatic ionisation energy": 8.32, "adiabatic electron affinity": 1.78}}], "thresholds": [{"bond dissociation energy at 0 K": "CoCp(CO) → Co(CO) + Cp", "eV": {"ωB97M-V": 3.82, "PBE0-D3(BJ)": 3.84, "r²SCAN-D4": 3.87, "B2GP-PLYP-D3(BJ)": 4.08, "CCSD(T)": 4.19}, "agreement": "They agree on its sign, and span 0.37 eV (10% of ωB97M-V's).", "of_which_eV": {"zero-point": -0.17, "spin–orbit": 0.0}}, {"dissociative ionisation": "e⁻ + CoCp(CO) → Co(CO)⁺ + Cp + 2 e⁻", "eV": {"ωB97M-V": 10.43, "PBE0-D3(BJ)": 10.63, "r²SCAN-D4": 11.14, "B2GP-PLYP-D3(BJ)": 10.73, "CCSD(T)": 11.13}, "agreement": "They agree on its sign, and span 0.71 eV (7% of ωB97M-V's).", "of_which_eV": {"zero-point": -0.17, "spin–orbit": 0.0}, "dissociation_energy_of_CoCp(CO)⁺_into_these_in_ωB97M-V_eV": 3.24}, {"dissociative ionisation": "e⁻ + CoCp(CO) → Co(CO) + Cp⁺ + 2 e⁻", "eV": {"ωB97M-V": 12.14, "PBE0-D3(BJ)": 12.09, "r²SCAN-D4": 12.06, "B2GP-PLYP-D3(BJ)": 12.26, "CCSD(T)": 12.58}, "agreement": "They agree on its sign, and span 0.52 eV (4% of ωB97M-V's).", "of_which_eV": {"zero-point": -0.09, "spin–orbit": 0.0}, "dissociation_energy_of_CoCp(CO)⁺_into_these_in_ωB97M-V_eV": 4.94}, {"dissociative attachment": "e⁻ + CoCp(CO) → Co(CO)⁻ + Cp", "eV": {"ωB97M-V": 3.2, "PBE0-D3(BJ)": 3.04, "r²SCAN-D4": 2.87, "B2GP-PLYP-D3(BJ)": 3.27, "CCSD(T)": 3.22}, "agreement": "They agree on its sign, and span 0.40 eV (12% of ωB97M-V's).", "of_which_eV": {"zero-point": -0.19, "spin–orbit": -0.01}, "dissociation_energy_of_CoCp(CO)⁻_into_these_in_ωB97M-V_eV": 4.03}, {"dissociative attachment": "e⁻ + CoCp(CO) → Co(CO) + Cp⁻", "eV": {"ωB97M-V": 2.04, "PBE0-D3(BJ)": 2.11, "r²SCAN-D4": 2.18, "B2GP-PLYP-D3(BJ)": 2.24, "CCSD(T)": 2.38}, "agreement": "They agree on its sign, and span 0.34 eV (17% of ωB97M-V's).", "of_which_eV": {"zero-point": -0.17, "spin–orbit": 0.0}, "dissociation_energy_of_CoCp(CO)⁻_into_these_in_ωB97M-V_eV": 2.86}, {"ion pair": "e⁻ + CoCp(CO) → Co(CO)⁺ + Cp⁻ + e⁻", "eV": {"ωB97M-V": 8.65, "PBE0-D3(BJ)": 8.9, "r²SCAN-D4": 9.46, "B2GP-PLYP-D3(BJ)": 8.89, "CCSD(T)": 9.32}, "agreement": "They agree on its sign, and span 0.81 eV (9% of ωB97M-V's).", "of_which_eV": {"zero-point": -0.17, "spin–orbit": 0.0}}]}, {"parts": [{"species": "CoCp", "name": "(cyclopentadienyl)cobalt", "spins": {"CoCp": "triplet", "CoCp⁺": "quartet", "CoCp⁻": "quartet"}, "in_ωB97M-V_eV": {"adiabatic ionisation energy": 6.74, "adiabatic electron affinity": 0.65}}, {"species": "CO", "name": "carbon monoxide", "spins": {"CO": "singlet", "CO⁺": "doublet"}, "in_ωB97M-V_eV": {"adiabatic ionisation energy": 14.21}, "notes": ["No form of CO⁻ was found that holds its electron and lies less than 1 eV above CO, in ωB97X-D3(BJ) and without zero-point energy."]}], "thresholds": [{"bond dissociation energy at 0 K": "CoCp(CO) → CoCp + CO", "eV": {"ωB97M-V": 1.74, "PBE0-D3(BJ)": 2.1, "r²SCAN-D4": 2.6, "B2GP-PLYP-D3(BJ)": 2.09, "CCSD(T)": 2.03}, "agreement": "They agree on its sign, and span 0.86 eV (49% of ωB97M-V's).", "of_which_eV": {"zero-point": -0.14, "spin–orbit": 0.0}}, {"dissociative ionisation": "e⁻ + CoCp(CO) → CoCp⁺ + CO + 2 e⁻", "eV": {"ωB97M-V": 8.48, "PBE0-D3(BJ)": 8.74, "r²SCAN-D4": 9.32, "B2GP-PLYP-D3(BJ)": 9.15, "CCSD(T)": 8.9}, "agreement": "They agree on its sign, and span 0.84 eV (10% of ωB97M-V's).", "of_which_eV": {"zero-point": -0.09, "spin–orbit": -0.01}, "dissociation_energy_of_CoCp(CO)⁺_into_these_in_ωB97M-V_eV": 1.29}, {"dissociative ionisation": "e⁻ + CoCp(CO) → CoCp + CO⁺ + 2 e⁻", "eV": {"ωB97M-V": 15.96, "PBE0-D3(BJ)": 16.07, "r²SCAN-D4": 16.43, "B2GP-PLYP-D3(BJ)": 16.12, "CCSD(T)": 16.03}, "agreement": "They agree on its sign, and span 0.47 eV (3% of ωB97M-V's).", "of_which_eV": {"zero-point": -0.14, "spin–orbit": 0.0}, "dissociation_energy_of_CoCp(CO)⁺_into_these_in_ωB97M-V_eV": 8.76}, {"dissociative attachment": "e⁻ + CoCp(CO) → CoCp⁻ + CO", "eV": {"ωB97M-V": 1.09, "PBE0-D3(BJ)": 1.29, "r²SCAN-D4": 1.6, "B2GP-PLYP-D3(BJ)": 1.31, "CCSD(T)": 1.25}, "agreement": "They agree on its sign, and span 0.51 eV (47% of ωB97M-V's).", "of_which_eV": {"zero-point": -0.2, "spin–orbit": 0.0}, "dissociation_energy_of_CoCp(CO)⁻_into_these_in_ωB97M-V_eV": 1.92}, {"ion pair": "e⁻ + CoCp(CO) → CoCp⁻ + CO⁺ + e⁻", "eV": {"ωB97M-V": 15.3, "PBE0-D3(BJ)": 15.27, "r²SCAN-D4": 15.43, "B2GP-PLYP-D3(BJ)": 15.34, "CCSD(T)": 15.24}, "agreement": "They agree on its sign, and span 0.19 eV (1% of ωB97M-V's).", "of_which_eV": {"zero-point": -0.2, "spin–orbit": 0.0}}]}], "notes": ["In ωB97M-V the lowest dissociative ionisation here is e⁻ + CoCp(CO) → CoCp⁺ + CO + 2 e⁻, at 8.48 eV. It's the lowest in the other methods too.", "In ωB97M-V the lowest dissociative attachment here is e⁻ + CoCp(CO) → CoCp⁻ + CO, at 1.09 eV. It's the lowest in the other methods too."]}, "structures": [{"species": "CoCp(CO)", "spin": "triplet", "⟨S²⟩_in_ωB97M-V": 2.03, "spins_relaxed": ["singlet", "triplet"], "electronic_energies_of_other_low_spins_over_this_one_eV": {"singlet": {"ωB97M-V": 0.57, "PBE0-D3(BJ)": 0.53, "r²SCAN-D4": 0.49, "B2GP-PLYP-D3(BJ)": 0.45, "note": "This is a mixture of spins (⟨S²⟩ is 0.99 in ωB97M-V), so the pure singlet's gap may differ much. It's probably about twice as large."}}, "in_ωB97X-D3(BJ)": {"parts": [{"part": "Co", "count": 1, "Hirshfeld_charge_e": 0.15, "Hirshfeld_spin": 1.88}, {"part": "Cp", "count": 1, "distances_Å": {"Co–C": [2.119, 2.161, 2.162, 2.22, 2.221]}, "Hirshfeld_charge_e": -0.13, "Hirshfeld_spin": 0.14}, {"part": "CO", "count": 1, "distances_Å": {"Co–C": 1.804}, "Hirshfeld_charge_e": -0.02, "Hirshfeld_spin": -0.02}], "angles_degrees": {"C–Co–Cp": [137]}, "zero_point_energy_eV": 2.514, "atoms_Å": "Co 0.000 0.000 0.000; C -2.081 0.395 0.044; C -1.789 -0.542 1.086; C -1.301 -1.733 0.487; C -1.295 -1.546 -0.930; C -1.779 -0.240 -1.204; H -2.521 1.385 0.172; H -1.924 -0.373 2.155; H -0.985 -2.632 1.016; H -0.972 -2.277 -1.671; H -1.905 0.201 -2.193; C 1.704 -0.584 -0.084; O 2.730 -1.081 -0.156"}}, {"species": "CoCp(CO)⁺", "spin": "quartet", "⟨S²⟩_in_ωB97M-V": 3.77, "spins_relaxed": ["doublet", "quartet"], "electronic_energies_of_other_low_spins_over_this_one_eV": {"doublet": {"ωB97M-V": 0.17, "PBE0-D3(BJ)": 0.21, "r²SCAN-D4": -0.11, "B2GP-PLYP-D3(BJ)": 0.05, "note": "This is a mixture of spins (⟨S²⟩ is 0.93 in ωB97M-V), so the pure doublet's gap may differ much."}}, "starts_relaxed": {"by the learned potential": 44, "by DFT": 4}, "in_ωB97X-D3(BJ)": {"parts": [{"part": "Co", "count": 1, "Hirshfeld_charge_e": 0.45, "Hirshfeld_spin": 2.5}, {"part": "Cp", "count": 1, "distances_Å": {"Co–C": [2.115, 2.116, 2.186, 2.187, 2.24]}, "Hirshfeld_charge_e": 0.29, "Hirshfeld_spin": 0.45}, {"part": "CO", "count": 1, "distances_Å": {"Co–C": 2.01}, "Hirshfeld_charge_e": 0.26, "Hirshfeld_spin": 0.05}], "angles_degrees": {"C–Co–Cp": [139]}, "zero_point_energy_eV": 2.516, "atoms_Å": "Co 0.000 0.000 0.000; C -1.988 0.698 -0.193; C -1.960 -0.454 0.652; C -1.519 -1.565 -0.139; C -1.287 -1.104 -1.464; C -1.565 0.291 -1.500; H -2.306 1.700 0.097; H -2.252 -0.488 1.703; H -1.390 -2.590 0.214; H -0.941 -1.710 -2.302; H -1.477 0.939 -2.374; C 1.906 -0.363 -0.525; O 2.943 -0.606 -0.867"}}, {"species": "CoCp(CO)⁻", "spin": "doublet", "⟨S²⟩_in_ωB97M-V": 0.94, "spins_relaxed": ["doublet", "quartet"], "starts_relaxed": {"by the learned potential": 40, "by DFT": 4}, "in_ωB97X-D3(BJ)": {"parts": [{"part": "Co", "count": 1, "Hirshfeld_charge_e": -0.08, "Hirshfeld_spin": 1.31}, {"part": "Cp", "count": 1, "distances_Å": {"Co–C": [2.214, 2.271, 2.284, 2.384, 2.393]}, "Hirshfeld_charge_e": -0.49, "Hirshfeld_spin": 0.03}, {"part": "CO", "count": 1, "distances_Å": {"Co–C": 1.687}, "Hirshfeld_charge_e": -0.42, "Hirshfeld_spin": -0.34}], "angles_degrees": {"C–Co–Cp": [172]}, "zero_point_energy_eV": 2.449, "atoms_Å": "Co 0.000 0.000 0.000; C -2.047 0.838 0.083; C -1.978 -0.158 1.105; C -1.849 -1.427 0.475; C -1.834 -1.223 -0.930; C -1.950 0.173 -1.176; H -2.187 1.909 0.236; H -2.033 0.020 2.181; H -1.751 -2.388 0.984; H -1.719 -2.000 -1.689; H -1.976 0.649 -2.158; C 1.685 0.082 0.025; O 2.867 0.123 0.038"}}], "notes_on_the_results": {"doubts": ["ωB97M-V is 0.70 eV from CCSD(T) for e⁻ + CoCp(CO) → Co(CO)⁺ + Cp + 2 e⁻ (and over 0.35 eV for 4 more thresholds), so the main value is unsure.", "CCSD(T) is unsure, since its triples move it by 0.79 eV for e⁻ + CoCp(CO) → Co(CO)⁺ + Cp + 2 e⁻ (and over 0.6 eV for 2 more thresholds).", "The double hybrid lies 0.82 eV outside the other functionals' range for the vertical electron affinity. Either side may be wrong, as where one determinant describes a species badly.", "The methods disagree on the spin of CoCp(CO)⁺: the doublet is lower in r²SCAN-D4, by up to 0.11 eV. The relaxed CoCp(CO)⁺ is taken as the quartet in every method.", "In ωB97M-V, CoCp(CO)⁻ is a mixture of spins (⟨S²⟩ is 0.94, against 0.75 for a pure doublet), and no energy is corrected for that.", "In ωB97M-V, Co(CO) is a mixture of spins (⟨S²⟩ is 0.99, against 0.75 for a pure doublet), and no energy is corrected for that.", "In ωB97M-V, Co(CO)⁻ is a mixture of spins (⟨S²⟩ is 2.25, against 2.00 for a pure triplet), and no energy is corrected for that.", "CoCp⁻ keeps 1 imaginary mode, of up to 175i cm⁻¹, which pushing the atoms that way didn't remove.", "In ωB97M-V, CoCp(CO)⁻ at the neutral's structure is a mixture of spins (⟨S²⟩ is 1.00, against 0.75 for a pure doublet), and no energy is corrected for that.", "In ωB97M-V and B2GP-PLYP-D3(BJ), CoCp(CO)⁻ at the neutral's structure slid away from the electronic state that it started in.", "In the reference determinant of B2GP-PLYP-D3(BJ), CoCp(CO) at the anion's structure is a mixture of spins (⟨S²⟩ is 2.23, against 2.00 for a pure triplet), which makes B2GP-PLYP-D3(BJ) less sure."]}, "run_times": ["ωB97X-D3(BJ) relaxations of a neutral species, with its vibrations, and its single points in four functionals and with spin–orbit coupling, and its ions at that structure, its Hartree–Fock orbitals and its dipole in small fields, in PySCF, 2 runs (11 to 13 atoms): 2,057 to 3,875 s each on 8 vCPUs (AMD EPYC, Intel Xeon).", "CCSD(T) in a quadruple-zeta basis, in PySCF, 6 runs (13 atoms): 4,908 to 12,064 s each on 32 vCPUs (AMD EPYC).", "search over the ions' shapes, conformers and spins, with the learned potential OrbMol-v2, 4 runs (3 to 13 atoms): 14 to 103 s each on 4 vCPUs (AMD EPYC).", "ωB97X-D3(BJ) relaxations of a cation, with its vibrations, and its single points in four functionals and with spin–orbit coupling, in PySCF, 2 runs (11 to 13 atoms): 1,116 to 2,150 s each on 8 vCPUs (AMD EPYC, Intel Xeon).", "ωB97X-D3(BJ) relaxations of an anion, with its vibrations, and its single points in four functionals and with spin–orbit coupling, in PySCF, 2 runs (11 to 13 atoms): 1,872 to 4,052 s each on 8 vCPUs (AMD EPYC, Intel Xeon).", "search over shapes, conformers and spins, with the learned potential OrbMol-v2 (3 atoms): 10 s on 4 vCPUs (AMD EPYC).", "ωB97X-D3(BJ) relaxations of a neutral species, with its vibrations, and its single points in four functionals and with spin–orbit coupling, and its ions at that structure, its Hartree–Fock orbitals and its dipole in small fields, in PySCF, 3 runs (2 to 10 atoms): 21 to 519 s each on 4 vCPUs (AMD EPYC).", "CCSD(T) in a quadruple-zeta basis, in PySCF, 9 runs (3 to 10 atoms): 70 to 487 s each on 8 vCPUs (AMD EPYC, Intel Xeon).", "ωB97X-D3(BJ) relaxations of a cation, with its vibrations, and its single points in four functionals and with spin–orbit coupling, in PySCF, 3 runs (2 to 10 atoms): 26 to 537 s each on 4 vCPUs (AMD EPYC).", "ωB97X-D3(BJ) relaxations of an anion, with its vibrations, and its single points in four functionals and with spin–orbit coupling, in PySCF, 2 runs (3 to 10 atoms): 379 to 441 s each on 4 vCPUs (AMD EPYC).", "CCSD(T) in a quadruple-zeta basis, in PySCF, 6 runs (11 atoms): 1,539 to 3,947 s each on 16 vCPUs (AMD EPYC, Intel Xeon).", "CCSD(T) in a quadruple-zeta basis, in PySCF, 2 runs (2 atoms): 7 to 11 s each on 4 vCPUs (AMD EPYC).", "ωB97X-D3(BJ) relaxations of an anion, in PySCF (2 atoms): 14 s on 4 vCPUs (AMD EPYC)."]}